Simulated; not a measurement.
{"formula": "CsNbO3", "space_group": "P2_1/c", "property": "dielectric response", "method": {"name": "r²SCAN perturbation theory, at 0 K", "program": "dft", "known_error": "In our tests against measurements, in r²SCAN, electronic permittivities under 5, in transition metals' compounds, were typically 10% off (4 crystals), and static ones under 20 were 4% off (85, mostly measured at room temperature)."}, "notes": ["The indices and the reflectance, at normal incidence, hold well below the gap and above the vibrations, and the polarisability is by Clausius and Mossotti's relation. A single permittivity is a mean over directions, and the single index and the reflectance follow from the mean electronic permittivity. The principal indices are listed lowest first, and the birefringence is their spread.", "Tensors have x along a and y in the plane of a and b, and a Born tensor is that of the atom at its site's listed position, with a row for each direction of the field. An element's sites are numbered in the structure's order.", "The listed frequencies are harmonic, at Γ and transverse, with each degenerate set given once. Stability away from Γ wasn't calculated.", "The remaining notes are on the crystal's structure and ground state.", "In a wide-gap oxide of Ti, V, Nb, Ta, Mo or W, the gap in r²SCAN is typically 0 to 15% below the measured edge of absorption, by our tests."], "values": {"static_permittivity": 12.6, "electronic_permittivity": 3.39, "ionic_permittivity": 9.18, "refractive_index": 1.84, "principal_refractive_indices": [1.79, 1.803, 1.928], "birefringence": 0.138, "reflectance_below_the_gap": 0.088, "electronic_polarisability_Å3_per_formula_unit": 10.1, "static_permittivity_tensor": [[18.2, 0, 0.52], [0, 10.3, 0], [0.52, 0, 9.23]], "electronic_permittivity_tensor": [[3.71, 0, 0.07], [0, 3.25, 0], [0.07, 0, 3.22]], "born_charges_e": [{"site": "Cs1", "mean": 1.46, "tensor": [[1.25, 0.04, 0], [0.12, 1.84, 0.65], [0.04, 0.53, 1.29]]}, {"site": "Cs2", "mean": 1.47, "tensor": [[1.31, 0.1, -0.04], [0.13, 1.34, 0.05], [0.01, 0.04, 1.78]]}, {"site": "Nb1", "mean": 5.04, "tensor": [[6.62, 0.95, -0.22], [-0.15, 4.29, 0.01], [0.38, -0.11, 4.2]]}, {"site": "Nb2", "mean": 5.04, "tensor": [[6.57, -0.4, 0.94], [0.37, 4.24, -0.11], [0.01, 0.18, 4.31]]}, {"site": "O1", "mean": -1.95, "tensor": [[-1.59, -0.14, -0.77], [-0.18, -1.34, -0.63], [-0.81, -0.84, -2.91]]}, {"site": "O2", "mean": -2.25, "tensor": [[-3.39, -1.0, 1.22], [-0.49, -1.76, -0.03], [0.93, -0.09, -1.61]]}, {"site": "O3", "mean": -2.32, "tensor": [[-3.47, -0.82, 1.02], [-0.56, -1.61, 0.37], [0.72, 0.41, -1.88]]}, {"site": "O4", "mean": -2.26, "tensor": [[-2.6, -0.99, -1.51], [-0.59, -1.9, -0.42], [-1.05, -0.45, -2.28]]}, {"site": "O5", "mean": -2.24, "tensor": [[-3.32, -1.42, -0.55], [-1.02, -1.61, -0.05], [-0.17, -0.03, -1.79]]}, {"site": "O6", "mean": -1.99, "tensor": [[-1.38, 0.77, -0.09], [0.75, -3.48, -0.13], [-0.08, 0.09, -1.1]]}], "infrared_active_frequencies_cm-1": [20, 32, 48, 53, 54, 57, 57, 64, 68, 73, 75, 78, 79, 84, 92, 146, 147, 172, 174, 181, 181, 187, 188, 216, 216, 228, 230, 247, 249, 273, 273, 277, 282, 336, 336, 343, 346, 402, 405, 441, 441, 479, 488, 496, 496, 518, 534, 610, 612, 702, 704, 720, 758, 821, 835, 844, 847], "permittivity_that_each_adds": [0.55, 0.02, 0.24, 0.23, 0.02, 0.07, 0.05, 0.01, 0.05, 0.11, 0.26, 0.0, 0.38, 0.83, 1.05, 0.0, 0.17, 0.1, 0.0, 0.0, 0.34, 0.0, 0.51, 0.0, 0.05, 0.01, 0.52, 0.5, 0.0, 0.03, 1.4, 0.02, 0.0, 0.0, 0.01, 0.02, 0.05, 0.04, 0.03, 0.16, 0.01, 0.06, 0.0, 0.47, 0.01, 0.1, 0.04, 0.04, 0.15, 0.21, 0.08, 0.1, 0.0, 0.05, 0.01, 0.0, 0.03], "other_optical_frequencies_cm-1": [32, 33, 45, 53, 54, 55, 60, 63, 66, 78, 79, 85, 89, 95, 122, 122, 126, 126, 156, 158, 184, 185, 189, 191, 199, 200, 203, 203, 219, 220, 256, 256, 262, 272, 283, 283, 301, 303, 355, 356, 380, 381, 430, 430, 454, 458, 509, 512, 530, 531, 593, 593, 605, 614, 763, 781, 838, 852, 872, 873], "highest_polar_longitudinal_frequency_cm-1": 870}, "structure": {"cell": {"a": 5.13, "b": 16.032, "c": 9.248, "beta": 93.16}, "sites": [["Cs", "4e", 0.0944, 0.2419, 0.2066], ["Cs", "4e", 0.3845, 0.6067, 0.0123], ["Nb", "4e", 0.0288, 0.5018, 0.3151], ["Nb", "4e", 0.4608, 0.6042, 0.5528], ["O", "4e", 0.108, 0.0442, 0.3504], ["O", "4e", 0.1712, 0.608, 0.6739], ["O", "4e", 0.2492, 0.0354, 0.0403], ["O", "4e", 0.2491, 0.5998, 0.3696], ["O", "4e", 0.3223, 0.0648, 0.766], ["O", "4e", 0.4392, 0.2109, 0.9563]], "relaxed_in": "r²SCAN", "starting_structure": "a measured one from the Crystallography Open Database"}, "ground_state": {"method": "r²SCAN", "program": "dft", "energy_above_hull_meV_per_atom": 0, "magnetic_order": "none"}, "notes_on_the_results": {"notes": ["Of the 9.18 that the ions add to the mean permittivity, 1.40 comes from the vibration at 273 cm⁻¹ (kinetic energy 82% O and 18% Nb), 1.05 from that at 92 cm⁻¹ (64% Cs, 18% Nb and 18% O) and 0.83 from that at 84 cm⁻¹ (63% Cs, 20% Nb and 18% O). The lowest vibration that adds 0.1 or more is at 20 cm⁻¹ (44% Cs, 36% Nb and 19% O), and adds 0.55. The polar vibrations' mean frequency, weighted by what each adds and taken over inverse squares, is 66 cm⁻¹.", "The lowest optical vibration's kinetic energy is 44% Cs, 36% Nb and 19% O, and the highest one's 85% O and 15% Nb.", "The structure's symmetry forbids piezoelectricity."]}, "run_times": {"this_property": ["r²SCAN DFPT Γ-point phonons, permittivity and Born charges with their ground state (40 atoms, 12 k-points, further k-points of its own for the field's response): 88 s on 16 vCPUs (AMD EPYC)."]}}